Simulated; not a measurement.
{"series": "Capture at the levels of F_i in bixbyite In₂O₃", "what_changes": "the charge", "about": "These values are gathered from the members' own records, and the series may have further members that aren't given here. A pair of members is compared in the methods that have both. The methods disagree on it if two put it in opposite orders, each by more than any stated margin, and it's otherwise too close to tell if one is within that margin. Signs are counted likewise. A percentage is null where the mean size is within the margin. Agreement between methods doesn't show that they're right.", "quantities": [{"quantity": "the level above the valence band, in eV", "methods_and_checks": ["DFT, in supercells of 120 to 224 sites, with the screened hybrid HSE06, r²SCAN with 1/ε∞ of exact exchange (DD-r²SCAN), the middle-range hybrid HISS and plain r²SCAN. Each has its own band edges and its own curves, along the line between the two charges' minima. A small v is a vacancy. HSE06's levels passed their lab check, missing 55 measured ones, mostly in Si, Ge and GaN, by 0.13 eV on average (10% of the gap), while HISS's and r²SCAN's failed it. HSE06's differences within a host missed by 0.14 eV, nearly their own mean size, its only three in oxides were about 0.4 eV too shallow, and no gate oxide or silicon nitride was checked."], "members": [{"member": "(+1/0)", "note": "Its own record has further notes. The search for starts, in HSE06 or r²SCAN, met a state well under its own lowest F_i(+1), at this charge or another, in which the host had rearranged further or another defect had formed. That state wasn't taken as a start."}, {"member": "(0/-1)", "note": "Its own record has further notes.", "HSE06": 0.99, "DD-r²SCAN": 1.55, "HISS": 1.53, "r²SCAN": 0.3}]}, {"quantity": "the mean of the two charges' relaxation energies, in eV", "methods_and_checks": ["DFT, in supercells of 120 to 224 sites, with the screened hybrid HSE06, r²SCAN with 1/ε∞ of exact exchange (DD-r²SCAN), the middle-range hybrid HISS and plain r²SCAN. Each has its own band edges and its own curves, along the line between the two charges' minima. A small v is a vacancy. These missed their lab check: 20 in HSE06, mostly in GaN, were too large by 0.17 eV on average (53% of their mean), as an offset and not a factor, though changes within a host were good to 28%."], "members": [{"member": "(+1/0)", "note": "Its own record has further notes. HSE06's, DD-r²SCAN's and HISS's rest on an extended curve.", "HSE06": 0.81, "DD-r²SCAN": 0.99, "HISS": 1.2}, {"member": "(0/-1)", "note": "Its own record has further notes. HSE06's, DD-r²SCAN's, HISS's and r²SCAN's rest on an extended curve.", "HSE06": 1.48, "DD-r²SCAN": 1.55, "HISS": 1.67}]}, {"quantity": "the classical barrier to capturing an electron, in eV, where the level is in the gap and the curves give one under 2.5", "methods_and_checks": ["DFT, in supercells of 120 to 224 sites, with the screened hybrid HSE06, r²SCAN with 1/ε∞ of exact exchange (DD-r²SCAN), the middle-range hybrid HISS and plain r²SCAN. Each has its own band edges and its own curves, along the line between the two charges' minima. A small v is a vacancy. These missed their lab check: half of 16 in HSE06 were 0.12 to 2.3 eV where the measured activation energy is under 0.09, so a high one doesn't show that the real capture is slow."], "members": [{"member": "(+1/0)", "note": "Its own record has further notes. HSE06's and DD-r²SCAN's rest on an extended curve."}, {"member": "(0/-1)", "note": "Its own record has further notes.", "HSE06": 0.0, "DD-r²SCAN": 0.01, "HISS": 0.01, "r²SCAN": 0.0}]}, {"quantity": "the classical barrier to capturing a hole, in eV, where the level is in the gap and the curves give one under 2.5", "methods_and_checks": ["DFT, in supercells of 120 to 224 sites, with the screened hybrid HSE06, r²SCAN with 1/ε∞ of exact exchange (DD-r²SCAN), the middle-range hybrid HISS and plain r²SCAN. Each has its own band edges and its own curves, along the line between the two charges' minima. A small v is a vacancy. These missed their lab check: half of 16 in HSE06 were 0.12 to 2.3 eV where the measured activation energy is under 0.09, so a high one doesn't show that the real capture is slow."], "members": [{"member": "(+1/0)", "note": "Its own record has further notes. HSE06's, DD-r²SCAN's and HISS's rest on an extended curve.", "HSE06": 0.08, "DD-r²SCAN": 0.0, "HISS": 0.05}, {"member": "(0/-1)", "note": "Its own record has further notes. HSE06's, DD-r²SCAN's, HISS's and r²SCAN's rest on an extended curve.", "HSE06": 0.02, "DD-r²SCAN": 0.02, "HISS": 0.0}]}]}